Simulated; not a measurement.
{"formula": "MgAl2H8", "space_group": "P-3m1", "property": "quasiparticle band gap", "method": {"name": "G₀W₀ from r²SCAN, without phonons or spin–orbit coupling", "program": "dft", "known_error": "In our tests on 11 crystals to which it gave over 7 eV, G₀W₀ from r²SCAN missed the measured band gap by 0.45 eV on average and by up to 0.9, and was too wide in all five oxides and too narrow in three of four fluorides."}, "notes": ["Excitons absorb light below this gap: by some tens of meV in a covalent semiconductor, by up to several tenths of an eV in an oxide, and by 1 to 4 eV where molecular ions or separate groups, such as NO₂⁻ or VO₄³⁻, hold them.", "The DFT code gives the quasiparticle levels, and our own scripts extrapolate them in plane waves and k-points and interpolate them onto a denser mesh of k-points.", "Coordinates of k are in the reciprocal axes of the conventional cell."], "values": {"band_gap_eV": 7.72, "gap_type": "indirect", "valence_top_at": "H", "conduction_bottom_at": "near k = (0, 0, 0.33)", "least_direct_gap_eV": 8.04, "least_direct_gap_at": "near k = (0, 0, 0.28)", "numerical_error_eV": 0.06, "quasiparticle_weight_at_valence_top": 0.79, "quasiparticle_weight_at_conduction_bottom": 0.83, "gap_between_the_same_states_in_r²SCAN_eV": 5.2, "gap_between_the_same_states_with_bare_exchange_eV": 12.9}, "structure": {"cell": {"a": 5.203, "c": 5.719}, "sites": [["Mg", "1a", 0, 0, 0], ["Al", "2d", "1/3", "2/3", 0.3024], ["H", "2d", "1/3", "2/3", 0.582], ["H", "6i", 0.1675, 0.8325, 0.1959]], "relaxed_in": "r²SCAN+rVV10", "starting_structure": "a calculated one from the Materials Project"}, "ground_state": {"method": "r²SCAN+rVV10", "program": "dft", "energy_above_hull_meV_per_atom": 56, "band_gap_eV": 5.16, "magnetic_order": "none"}, "notes_on_the_results": {"notes": ["G₀W₀ starts from r²SCAN without rVV10, whose gap on this structure is 5.19 eV.", "On 48 k-points, with the screening and the empty bands cut off at 100 eV, G₀W₀'s gap is an unconverged 7.54 eV. Extrapolating the mesh, from 18 and 48 points, changes that by 0.00 eV. Extrapolating the basis, by runs with harder PAW files and cutoffs of up to 260 eV on a coarser mesh, and by a remainder that is fitted to higher cutoffs in small cells, changes it by +0.18 eV. An edge lies between the mesh's points, where the correction is interpolated. The numerical error is about ±0.06 eV, mostly from the basis."]}, "run_times": {"this_property": ["G₀W₀@r²SCAN quasiparticle energies with their ground state, 6 runs (11 atoms): from 6 s (6 k-points, 316 bands, 100 eV screening cutoff) to 36 s (6 k-points, 1,296 bands, 260 eV screening cutoff) on 4 vCPUs (Intel Xeon), summing to 88 s.", "r²SCAN+rVV10 single point with band energies (11 atoms, 100 k-points, bands at 10 k-points): 4 s on 4 vCPUs (Intel Xeon).", "Together these used 6.1 vCPU-minutes."]}}